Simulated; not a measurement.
{"formula": "Ti6C5O", "space_group": "C2/m", "property": "barrier to an atom's migration", "of": {"atom": "O", "mechanism": "interstitial", "path": "the easiest that leads in all three directions"}, "method": {"name": "r²SCAN in a supercell, on paths from nudged elastic bands in the learned potential PET-OMat", "program": "The DFT code, with UPET 0.3.1 and ASE 3.30 for the paths", "known_error": ""}, "notes": ["The barrier is the least energy, above the lowest form of one isolated interstitial, at which the hops that were found join into one network in three directions. The energy to make the interstitial, its binding to other defects, and zero-point motion are left out.", "The potential's own figures, the hops' lengths and the size corrections come from structures that the learned potential PET-OMat relaxed and DFT didn't. The potential was trained on PBE.", "Each energy has its own size correction, for the strain between the defect and its periodic copies, which the potential finds in a cell of 300 atoms.", "Within one search, any second potential only recalculates the energies, with no atom moved, and its figures aren't given here.", "The search follows a limited number of forms and hops, and can miss a lower path.", "Fixed settings of the search for hops, unless a run says otherwise: BFGS relaxes the defect's forms to 0.015 eV/Å or for 150 steps, whichever comes first. Each hop is first relaxed halfway along, in up to 5 of the roomiest ways past the atoms in between. Only hops that may bear on a barrier, and a few more, get a band, by one of those ways. Another way gets one only if its middle lies below that band's top, so a lower way can be missed. A band starts with 5 to 9 images between its ends, and has springs of 1 eV/Å² and the improved tangent. FIRE moves it to 0.3 eV/Å or for 25 steps, and then, with its top image climbing and looser limits for the others, to 0.04 eV/Å or for 80 steps. A band that passes a resting place is split there. A top image that hasn't settled is then moved on its own, by BFGS. A hop is given up if its ends relax to other places, if over 0.12 eV/Å is left on its top image, or if an atom jumps over 2.2 Å between images. In a larger cell BFGS relaxes each form and saddle to 0.01 eV/Å or for 110 steps, with a saddle kept from moving along its unstable mode, or along its band if none is found. It counts as lost there if its fastest atom's distance to one of its 4 nearest neighbours changes by over 0.3 Å. Any band still running 120 minutes into the search is stopped, and so is any relaxation at 180 minutes.", "Fixed settings of the denser bands in PET-OMat: up to 12 hops that still have no saddle, and may decide the easiest path or the barrier that was asked for, get such bands from two starts, and keep the lower. Those have 7 to 35 images between their ends, whatever number the run has set, and springs of 5 eV/Å². FIRE moves them whole for up to 250 steps, and only then do their top images climb, by BFGS. They are given up 220 minutes into the search, and in this potential the search's other two limits on time are 180 minutes longer than usual.", "Fixed settings of DFT's correction of a hop: it takes up to 10 quasi-Newton steps, which start from the potential's force constants and move no atom over 0.2 Å. They end once the next is predicted to change the energy by under 0.02 eV, or 0.06 after the last that is allowed, and that change is added. A saddle whose first forces reach 0.15 eV/Å (rms) is also tested by a step off it, if any step is left."], "structure": {"cell": {"a": 5.292, "b": 9.158, "c": 5.288, "beta": 109.58}, "sites": [["Ti", "4i", 0.2442, 0, 0.7571], ["Ti", "8j", 0.2453, 0.1707, 0.2476], ["C", "2a", 0, 0, 0], ["C", "4g", 0, 0.3331, 0], ["C", "4h", 0, 0.1672, 0.5], ["O", "2d", 0, 0.5, 0.5]], "relaxed_in": "r²SCAN", "starting_structure": "a guess, made by putting other elements into another crystal's structure, and relaxing or resizing it with learned potentials"}, "values": {"barrier_in_all_three_directions_eV": 0.66, "hops_calculated_in_DFT": [{"between": "form A and form H", "length_Å": 0.78, "saddle_above_the_lowest_form_eV": 0.58}, {"between": "form D and form E", "length_Å": 1.43, "saddle_above_the_lowest_form_eV": 0.6}, {"between": "form D and form E", "length_Å": 1.36, "direction": "in the ab plane", "saddle_above_the_lowest_form_eV": 0.64}, {"between": "form F and form E", "length_Å": 1.32, "saddle_above_the_lowest_form_eV": 0.66}], "energy_above_the_lowest_form_eV": {"form A": 0.0, "form B": 0.02, "form D": 0.03, "form F": 0.04, "form C": 0.05, "form E": 0.07}, "neighbours_of_the_moving_atom": {"at_the_limiting_saddle": "1 C at 1.70 Å and 4 Ti at 1.90 to 2.18 Å", "nearest_other_atom_there": "O at 2.22 Å", "nearest_C_there_had_they_not_moved": "1.56 Å"}, "size_correction_in_the_barrier_eV": 0.02, "by_the_learned_potential_alone": {"barrier_in_all_three_directions_eV": 0.7, "energies_along_the_limiting_hop_without_size_correction_eV": [0.09, 0.13, 0.36, 0.67, 0.46, 0.68, 0.38, 0.14, 0.09], "limiting_hop_bows_by_Å": 0.4}}, "ground_state": {"method": "r²SCAN", "program": "dft", "energy_above_hull_meV_per_atom": 0, "magnetic_order": "none"}, "notes_on_the_results": {"notes": ["The supercell has 60 atoms and repeats every 8.6 Å, with the crystal's lattice held. The interstitial is neutral, since the crystal is a metal. PET-MAD was tried first, but didn't reach the saddle of a hop that might decide the barrier.", "As the potential relaxes it, without DFT, the interstitial can rest in several forms. Form A is at (0.40, 0.43, 0.56), with 1 C at 1.35 Å and 3 Ti at 1.92 to 1.99 Å. Form B, which is 0.05 eV higher, is at (0.23, 0.00, 0.09), with 1 C at 1.36 Å and 3 Ti at 1.94 Å. Form C, which is 0.04 eV higher, is at (0.44, 0.07, 0.10), with 1 C at 1.36 Å and 3 Ti at 1.92 to 1.99 Å. Form D, which is 0.05 eV higher, is at (0.22, 0.15, 0.56), with 1 C at 1.35 Å and 3 Ti at 1.92 to 2.00 Å. Form E, which is 0.09 eV higher, is at (0.44, 0.23, 0.56), with 1 C at 1.36 Å and 3 Ti at 1.92 to 1.99 Å. Form F, which is 0.08 eV higher, is at (0.57, 0.15, 0.22), with 1 C at 1.36 Å and 3 Ti at 1.92 to 1.97 Å. Form H, which is 0.40 eV higher, is at (0.14, 0.00, 0.38), with 4 Ti at 1.94 Å, 3 C at 2.13 Å and 1 O at 2.17 Å. Form G is 0.40 eV higher.", "The path also needs 4 other kinds of hop, with lower saddles, which this calculation left to the potential. The search sought no hop to a further resting place, which the potential alone puts 0.47 eV above the lowest form in the cell of 60 atoms. That is below the potential's own top for the 0.66 eV hop, so a path by way of it might be lower.", "In the potential, and before any correction for the cell's size, the limiting hop has a resting place on the way, 0.22 eV below the saddle.", "On the potential's interstitial and saddle, r²SCAN found forces of 0.18 eV/Å (rms). Relaxing them in r²SCAN moved atoms by up to 0.06 Å. That took 1 step for the interstitial and 1 step for the saddle.", "Of 25 candidate hops, the potential has a finished band for 16. The search dropped 7 of the 25 beforehand, for lying over about 5 eV halfway or for sliding to another resting place. With no correction for the cell's size, it has the limiting hop's top at 0.68 eV. The lowest hops that this calculation left to the potential are one from form A to form D, of 1.03 Å, with its top at 0.27 eV; one from form E to form E, of 1.06 Å along [1 0 −1], at 0.32 eV; one from form F to form C, of 1.10 Å, at 0.35 eV. Those with no finished band include one from form A to form E, of 1.88 Å, whose roughly relaxed middle lies at 0.71 eV.", "The easiest path, which crosses the crystal along [101], takes 0.63 eV, by a calculation that rests partly on structures which only the potential relaxed."]}, "run_times": {"this_property": ["The learned potential PET-MAD, relaxations and nudged elastic bands for an interstitial's hops, then single points of the smaller cell in PET-OMat (61 atoms, at least 27 paths, minima and saddles relaxed again with 301 atoms): 4.4 h on 16 vCPUs (AMD EPYC).", "The learned potential PET-OMat, relaxations and nudged elastic bands for an interstitial's hops, then single points of the smaller cell in PET-MAD (61 atoms, at least 16 paths, minima and saddles relaxed again with 301 atoms): 28 min on 16 vCPUs (Intel Xeon).", "The learned potential PET-OMat, finite-difference Hessian to precondition DFT's steps, 10 runs (61 atoms): 31 to 37 s each on 4 vCPUs, summing to 5.7 min.", "r²SCAN single point, 24 runs (61 atoms, 96 k-points): 50 s to 1.8 min each on 16 vCPUs (AMD EPYC), summing to 35 min.", "Together these used 88 vCPU-hours."]}}